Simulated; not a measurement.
{"formula": "GeI2", "space_group": "P-3m1", "property": "the band gap in LAK, TASK, mTASK or HLE17, semilocal stand-ins for a hybrid", "method": {"name": "a meta-GGA made for gaps, starting from the crystal as relaxed in r²SCAN+rVV10", "program": "VASP 6.6.1", "settings": {"functional": "TASK"}, "run_in": "TASK", "in_general": "Each meta-GGA is self-consistent on the ground state's structure and magnetic order, without spin–orbit coupling. Against measured gaps, our mean signed errors for s–p semiconductors and for insulators over 4.5 eV were: TASK +0.1 and −0.5 eV, mTASK +0.4 and +0.5, LAK −0.2 and −2.4, HLE17 −0.3 and −1.7, and r²SCAN −0.6 and −2.5. All were low for oxides with empty d shells, and TASK averaged −0.7 in oxides and fluorides. VASP gives the levels, and our own scripts find the band edges. Any check in GPAW calls Libxc through a wrapper of our own for LAK and HLE17, and makes some of its PAW files afresh."}, "values": {"band_gap_in_TASK_in_eV": 2.78, "excess_of_the_least_direct_gap_over_the_band_gap_in_TASK_in_eV": 0.01}, "structure": {"cell": {"a": 4.223, "c": 6.895}, "sites": [["Ge", "1a", 0, 0, 0], ["I", "2d", "1/3", "2/3", 0.2534]], "relaxed_in": "r²SCAN+rVV10", "starting_structure": "a calculated one from the Materials Cloud three-dimensional crystals database, as copied in the data set Massive Atomic Diversity"}, "notes_on_the_results": {"notes": ["Band gap in TASK, by VASP, on the structure that r²SCAN+rVV10 gave: 2.78 eV, indirect, from a point near k = (0.06, 0.02, 0.49) to A. At their nearest, the two edges' k-points lie 0.12 Å⁻¹ apart. The least direct gap is 2.80 eV, at A. Here k is in the reciprocal axes of the conventional cell.", "Band gap in r²SCAN+rVV10 itself, by our DFT code in the ground state: 2.19 eV, indirect, from a point near k = (0.1, 0, 0.42) to A."]}, "run_times": {"this_calculation": ["VASP, TASK ground state and band-edge search (3 atoms, 144 k-points): 69 s on 16 vCPUs (AMD EPYC)."]}}